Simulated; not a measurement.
{"formula": "Bi2O3", "space_group": "P2_1/c", "property": "point defect", "of": {"defect": "Pb on Bi's site", "site": ["Bi", "4e", 0.2103, 0.5943, 0.0732]}, "method": {"name": "r²SCAN supercell at one k-point, searched from several starting structures in PBEsol, relaxed in VASP, given its energies by single points in our DFT code, corrected for its size, and set against HSE06's band edges", "program": "VASP 6.6.1 for the supercells' structures, with our DFT code for their energies, our DFT code for the band edges and the permittivity, and pydefect 0.10.1 for the correction", "known_error": "Twenty-four acceptors' levels were 0.26 eV from measured ones on average, and mostly too deep; formation energies were 0.5 eV off for Schottky and Frenkel pairs, nearly all in halides, and a like calculation of neutral oxygen vacancies was 0.8 eV off. All those tests but the oxygen vacancies' had VASP's energies for the supercells, and not our DFT code's. The cells weren't relaxed again in our DFT code, which would usually change the energies only slightly."}, "notes": ["Spin–orbit coupling is left out, and could move a level in the 6p shell of Pb by half an eV or more, though hardly one in its 6s shell.", "Only the nearest neighbours are listed, so longer bonds may be left out. In such a compound of Bi, HSE06's gap may be too wide as well as too narrow, and the levels' depths err with it. The edges' error also passes into the formation energies of charged states, and of those with a shallow or localised carrier.", "The remaining notes are on the crystal's structure and ground state.", "With spin–orbit coupling a gap in r²SCAN is usually too narrow, so it needn't be nearer the real one than the gap without."], "caution": "The crystal's structure or ground state is in some doubt; see the notes after the results.", "structure": {"cell": {"a": 9.309, "b": 7.342, "c": 10.114, "beta": 102.54}, "sites": [["Bi", "4e", 0.073, 0.1275, 0.1643], ["Bi", "4e", 0.2103, 0.5943, 0.0732], ["Bi", "4e", 0.2909, 0.1152, 0.9335], ["Bi", "4e", 0.4149, 0.5958, 0.8189], ["O", "4e", 0.0712, 0.1324, 0.825], ["O", "4e", 0.2163, 0.5614, 0.5748], ["O", "4e", 0.2217, 0.0466, 0.3434], ["O", "4e", 0.2683, 0.1966, 0.6136], ["O", "4e", 0.3068, 0.6419, 0.2838], ["O", "4e", 0.4187, 0.6481, 0.0304]], "relaxed_in": "r²SCAN", "starting_structure": "a calculated one from the Materials Project"}, "values": {"host_band_gap_eV": 3.34, "stable_charges": [1, -1], "further_charges_may_be_stable": true, "transition_levels": [{"charges": "+1/-1", "above_valence_band_eV": 0.63, "below_conduction_band_eV": 2.71}], "formation_energy_with_fermi_level_at_valence_band_top_eV": {"+1": 0.5, "0": 1.21, "-1": 1.77}, "formation_energy_with_fermi_level_in_mid_gap_eV": 0.1, "growth_for_these_energies": {"favours_the_defect": "most", "chemical_potentials_from_elements_at_0_K_eV": {"Pb": -1.42, "Bi": -1.53}, "in_equilibrium_with": ["O₂ gas at 1000 K and 1 bar", "solid Pb₆Bi₁₀O₂₁ from the Materials Project"]}}, "ground_state": {"method": "r²SCAN", "program": "our DFT code", "energy_above_hull_meV_per_atom": 10, "magnetic_order": "none"}, "notes_on_the_results": {"notes": ["Charges from +1 to −1 were calculated, in a supercell of 80 atoms whose images lie 11.9 Å apart. There, at one mean-value k-point, away from Γ, VASP relaxed ten defect structures with PBEsol, and then, with r²SCAN, the best at each charge that the defect held. A relaxation stops, often at its first step in the second functional, once it is predicted to gain under 4 meV more in the first or 8 meV in the second, and that gain is counted. One that runs out of steps may have up to 50 meV left. The size correction (after Kumagai and Oba) uses a static permittivity of 22 to 86 by axis. Of three sites it is on the one that is lowest at a charge of −1, by 0.04 and 0.06 eV in PBEsol. Its other charges were started only there, and on another site its levels may differ. Of the four sites that Bi has, only three were calculated.", "Aligned by the mean electrostatic potential, HSE06's valence-band top lies 0.45 eV below r²SCAN's, and its conduction-band bottom 0.18 eV above r²SCAN's, whose gap is 2.71 eV with the supercell's settings. These values leave out spin–orbit coupling, which narrows the ground state's gap by 0.24 eV. Unless it is said below, a deep level stays put while those edges move, so its depth changes by that edge's shift.", "The formation energies and levels are from single points in our DFT code with r²SCAN, at the same k-point, on the structures that VASP relaxed: the perfect cell's and the defect's at charges of +1, 0 and −1, and also as the trapped hole distorts it. The elements' energies are our DFT code's too, as the chemical potentials are. The structures, the spins, the orbitals that decide which states count and the relaxation that follows a capture are VASP's. So are r²SCAN's own gap and band edges above.", "The level (+1/−1) takes more than one electron at once, but there the charge 0 lies 0.07 eV higher, so near that a negative U isn't shown.", "At a charge of −1, it has 5 O at 2.29 to 2.64 Å, where Bi had 5 O at 2.11 to 2.57 Å. At a charge of +1, it has 5 O at 2.12 to 2.34 Å, where Bi had 5 O at 2.11 to 2.57 Å, and lies 0.3 Å off the site.", "The following capture's numbers are only for information, and aren't settled, since its level may in truth be shallow. At a charge of 0 the defect can capture an electron from the conduction-band bottom, which frees 2.78 eV. The atoms then move, by 5.2 amu^½ Å in mass-weighted distance, and give 0.70 eV to phonons, so the emission peaks at 2.08 eV. Of that relaxation, 0.26 eV is the correction for the cell's size, mostly for the ions' polarisation beyond it. The motion and its forces are only those within the cell. By the forces that set off that motion, the phonons' mean energy is 44 meV, and so the Huang–Rhys factor is 16. That makes the band 0.41 eV wide at half its height in the cold, and 0.50 eV at 300 K. The two states' parabolas cross 1.6 eV up, which is the classical barrier to capture without light. Any error in HSE06's gap passes into these energies. This capture is at the level (0/−1), 0.56 eV above the valence-band top and 2.78 eV below the conduction-band bottom. That isn't among the levels above, since the state at a charge of 0 misses being stable by 0.07 eV where it comes nearest. In that state, with one unpaired electron and 59% of the atoms' spin on two O and one Pb, it has 5 O at 2.21 to 2.56 Å, where Bi had 5 O at 2.11 to 2.57 Å.", "O₂ is taken as no richer than at 1000 K and 1 bar, and all else is at 0 K. With the Fermi level less than 1.57 eV below the conduction-band bottom its energy is below zero, so it would form until it had pushed the Fermi level back.", "The remaining notes are on the crystal's structure and ground state.", "The crystal lies 10 meV per atom above another structure of this formula, a measured one (COD 1526458) in space group P2_1/c too but with its atoms arranged differently.", "The ground state's band edges weren't searched for again with spin–orbit coupling, so its gap with that may be too wide.", "Without spin–orbit coupling, a wide gap in r²SCAN of an oxide of Bi is typically within about 10% of the measured edge of absorption."]}, "run_times": {"this_property": ["Our DFT code, r²SCAN single point, 2 runs (40 atoms): 8 s (18 k-points) and 15 s (60 k-points) on 16 vCPUs (AMD EPYC).", "Our DFT code, HSE06 single point with band energies (40 atoms, 18 k-points, bands at 3 k-points): 5.5 min on 32 vCPUs (AMD EPYC).", "Our DFT code, r²SCAN single point with band energies (40 atoms, 36 k-points, bands at 4 k-points): 13 s on 16 vCPUs (AMD EPYC).", "Our DFT code, r²SCAN DFPT Γ-point phonons, permittivity and Born charges with their ground state (40 atoms, 24 k-points, further k-points of its own for the field's response): 4.1 min on 16 vCPUs (AMD EPYC).", "Our DFT code, r²SCAN DFPT Γ-point phonons with their ground state (40 atoms, 90 k-points): 15 min on 16 vCPUs (AMD EPYC).", "pydefect, finite-size charge corrections, 19 runs: 2 to 4 s each on 4 vCPUs, summing to 49 s.", "Our DFT code, r²SCAN single point, 5 runs (80 atoms, 1 k-point): from 39 s (charged cell) to 83 s (spin-polarised) on 4 vCPUs (Intel Xeon), summing to 4.6 min.", "Our DFT code, r²SCAN single point with band energies (40 atoms, 36 k-points, bands at 12 k-points): 87 s on 4 vCPUs (Intel Xeon).", "Its runs, timed or not, include those on the perfect crystal, and any on an element, but not those behind its hull of competing phases."]}}